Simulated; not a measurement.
{"formula": "Y8CoIn3", "space_group": "P6_3mc", "property": "dilute substitutional solute", "of": {"solute": "Ga"}, "method": {"name": "r²SCAN supercell, relaxed in a fixed cell and corrected for its strain", "program": "dft", "known_error": "In pure non-magnetic metals, plain r²SCAN missed 22 measured heats of solution by 0.13 eV on average and up to 0.5, 32 changes of volume by 0.6 Å³ and up to 3.8, with transition metals' the worst, and 18 bindings with a vacancy by 0.07 eV and up to 0.2, and all three heats at saturation were 0.3 to 0.7 eV too high; no compound was checked; no magnet was checked in this functional."}, "notes": ["An element's sites are numbered in the order in which the structure lists them.", "The remaining notes are on the crystal's structure and ground state.", "r²SCAN can give a metal moments that are too large, or that the real one lacks, and can choose the wrong order."], "caution": "Some of these results are doubtful; see the notes after them.", "structure": {"cell": {"a": 10.382, "c": 7.076}, "sites": [["Y", "2a", 0, 0, 0], ["Y", "2b", "1/3", "2/3", 0.0982], ["Y", "6c", 0.177, 0.823, 0.7787], ["Y", "6c", 0.4647, 0.5353, 0.4868], ["Co", "2b", "1/3", "2/3", 0.7117], ["In", "6c", 0.1636, 0.8364, 0.2383]], "relaxed_in": "r²SCAN", "starting_structure": "a calculated one from the Materials Project"}, "values": {"replaces": "In", "heat_of_solution_from_its_element_eV": -1.58, "chemical_potential_of_the_replaced_atom_for_that_heat_from_its_element_eV": -1.62, "heat_of_solution_at_saturation_eV": 0.08, "change_of_volume_Å3_per_solute_atom": -8.2}, "ground_state": {"method": "r²SCAN", "program": "dft", "energy_above_hull_meV_per_atom": 0, "magnetic_order": "antiferromagnetic"}, "notes_on_the_results": {"notes": ["One atom of Ga took the place of one of In or Co or Y in an antiferromagnetic supercell of 48 atoms that repeats every 10.4 Å, and the atoms were relaxed in the fixed cell. Each of 12 unlike sites was calculated.", "Its heat of solution on In is −1.58 eV, counted from α-Ga (space group Cmce), so dissolving it gives off heat. That is for the growth of the host that favours the solute most, with a chemical potential, counted from the element at 0 K, of −1.62 eV for In, in equilibrium with elemental Y and solid Y₁₂Co₅In from Alexandria. The heat would be −1.58 eV on In, −1.26 eV on Co, −1.25 eV on Co, −0.01 eV on Y3, −0.01 eV on Y3, 0.29 eV on Y4, 0.29 eV on Y4, 0.33 eV on Y2, 0.34 eV on Y2, 0.90 eV on Y1 and 0.92 eV on Y1, in the growth that favours each. So those differences needn't be site preferences. The Ga prefers the site of In to that of Co by 0.73 eV where the host is grown poorest in In, the site of In to that of Co by 0.18 eV where it is poorest in Co, and the site of In to that of Co by 0.49 eV where it is poorest in Y. At saturation the heat on In is 0.08 eV, with chemical potentials, counted from the elements at 0 K, of −1.66 eV for Ga and −1.62 eV for In, in equilibrium with elemental Y, solid Y₁₂Co₅In from Alexandria and solid Y₁₂InGa₇ (structure by analogy). That heat depends on how stable solid Y₁₂Co₅In and solid Y₁₂InGa₇ really are, for which only a predicted structure was used. The higher the heat at saturation, the less dissolves.", "With the Ga on In, relaxing moves the nearest atoms: 8 Y by 0.06 Å inwards on average. The Ga stays on the site, and as nearest neighbours has 8 Y at 2.99 to 3.43 Å. By the cell's stress and the host's bulk modulus, each atom of Ga would shrink the crystal by 8.2 Å³, or 30% of a mean atom's volume. The Ga has next to no moment.", "On In the Ga would change the volume by −8.2 Å³, and has 8 Y at 2.99 to 3.43 Å. On Co it would change the volume by +10.1 Å³, and has 7 Y at 2.95 Å. On Co it would change the volume by +10.0 Å³, and has 7 Y at 2.95 Å. On Y3 it would change the volume by −12.9 Å³, and has 1 Co at 2.49 Å, 3 In at 2.98 to 3.15 Å and 3 Y at 3.18 Å.", "No site between the atoms was calculated. Each cell was relaxed again after the Ga had been pushed 0.3 Å off its place, so that no symmetry could hold it. That gained no more than 0.02 eV. A lower form may still have been missed. Zero-point motion and the entropy of vibrations are left out.", "Only the neutral solute was calculated. The host's bands only touch or overlap slightly, so the real crystal may have a gap, and a charged solute may then cost less."]}, "run_times": {"this_property": ["Choice of a supercell: 2 s on 16 vCPUs (AMD EPYC).", "r²SCAN single point, 15 runs (48 atoms, 144 k-points, spin-polarised): 3.9 to 15 min each on 16 vCPUs, summing to 2.2 h.", "r²SCAN relaxation in a fixed cell, 36 runs (48 atoms, 18 k-points, spin-polarised): from 83 s to 9.5 min (both of those: 5 steps) on 16 vCPUs, summing to 2.1 h.", "Together these used 68 vCPU-hours.", "Its runs, timed or not, include those on the perfect crystal, but not any shared ones behind its elements' energies and its competing phases."]}}